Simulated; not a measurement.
{"material": "amorphous SiO₂/largely crystalline HfO₂ with an oxide layer of 50% Sm and 50% Sr", "family": "dipole layers between amorphous silica and largely crystalline hafnia", "design": {"dopant": "Sm", "codopant": "Sr", "share": 50}, "added_cations_1e14_per_cm2": {"Sm": 3.63, "Sr": 3.63}, "method": "Learned potentials made this structure. NEP89 quenched the two films, and PET-MAD relaxed them, and then, with every mass set to 25 u, melted the middle of the stack at 5000 K, held it at 3200 K for 4.5 ps, cooled it to 1400 K in 9 ps and then to 100 K, and relaxed it. r²SCAN in our DFT code at 500 eV (PAW, Γ point, dipole correction) then relaxed it for up to 12 steps, towards 0.12 eV/Å. Atoms tagged 0 stayed where the potentials put them, and those tagged 2 moved as one body. The undoped stacks' and crystalline oxides' values were calculated beforehand in our DFT code, with the same PAW files. A threshold shift is the vacuum step of a blank, which is the same stack with a layer of HfO₂, less this stack's. The learned potential is poor for open 4f shells, so it melted Y in place of Sm, and only the DFT relaxation tells the two apart. There Sm is trivalent, with its 4f electrons held in the core, so their levels are left out of the gap.", "check_against_measurements": "This method missed its check: for six elements, differences between mean shifts were 0.32 V off, where 0.25 was allowed and predicting no change gives 0.44. That supports a large change's direction, and not its size. The other quantities are unchecked. No measured shift was compared for Sm. Measured with Sr alone, in other stacks: the most negative of five caps of unknown dose (Kirsch et al., Applied Physics Letters, 2008), whose shifts were 0.25 to 0.6 V in size (Sivasubramani et al., VLSI Symposium 2007).", "limits": "There is no silicon channel, gate metal or fixed charge, and the layer was put at the interface by hand. The potentials have no explicit long-range electrostatics. PET-MAD's energies favour large dipoles more than r²SCAN's do, so it probably exaggerates differences between layers. The slab's free faces can set its gap. The melt's height is fixed by an assumed volume for each oxide, which the added thickness mostly repeats.", "note": "This is one small glass. Its step scatters from glass to glass by 0.6 to 1.2 V, depending on the layer, so only the mean of many is a prediction. A state's shares are as our DFT code divides it among the atoms, and another division would give other shares.", "caution": "Some of these results are doubtful; see the notes after them.", "zero_of_the_shifts": "The blank only adds HfO₂ to HfO₂, which should shift nothing, yet its vacuum step lies 0.26 ± 0.05 V from that of the stack with no layer, for an unknown cause. So the zero of these shifts is unsure by about that much, and those from the blank were mostly more negative than the measured ones.", "threshold_shift_of_all_cells_V": {"mean": -0.923, "standard_error": 0.067, "cells": 128, "mean_from_the_stack_with_no_layer": -0.659}, "r2SCAN": {"vacuum_step_hafnia_less_silica_eV": -1.914, "slab_gap_eV": 3.351, "highest_filled_state_shares": {"O": 0.94, "Si": 0.04, "Hf": 0.0, "Sr": 0.01, "Sm": 0.0}, "lowest_empty_state_shares": {"O": 0.47, "Si": 0.0, "Hf": 0.53, "Sr": 0.0, "Sm": 0.0}, "threshold_shift_V": 0.27, "largest_force_left_eV_per_angstrom": 0.279, "dopants": {"Sm": {"effective_coordination_number": 5.02, "oxygen_bond_angstrom": 2.303, "share_of_its_oxygens_on_Si": 0.29, "share_of_its_oxygens_on_Hf": 0.71}, "Sr": {"effective_coordination_number": 5.28, "oxygen_bond_angstrom": 2.558, "share_of_its_oxygens_on_Si": 0.61, "share_of_its_oxygens_on_Hf": 0.48}}, "Si_O_Si_bridges": 42, "oxygens_on_one_Si": 12, "O_O_bonds": 0}, "structure_from_the_learned_potentials": {"cell_angstrom": [10.5, 10.5, 29.0], "elements": "O O O O O O Si Si Si O O O Si O Si Si Si Si O O O O O Si O O O Si O O Si O O O Si O O O Si O O Si O O O O O Si Si O Si O O O O O Si O O Si O Si O Si Si Si O O Si O O O O Hf Hf O Hf Hf O O Hf O O O Hf O O O O O O O Hf O Hf O O O O O Hf Hf O O O Hf Hf Hf O Hf O Hf O O O Hf O Hf O O O O O Hf O O O O O Hf O O Hf O Hf O O O Hf O O Hf Hf O O Sr O Sr O O O O Sm Sr Sm O O Sm Sr O Sm O", "tags": "110011000000110100011000011101011011011011000001000010111000010101010111122221121222212121222121212221222112111121121212212111122212111111112212111111111111111111", "positions_angstrom": [[5.655, 7.496, 14.898], [3.245, 5.145, 10.246], [2.245, 6.961, 5.9], [9.739, 0.756, 5.113], [0.681, 1.176, 10.958], [7.155, 9.99, 10.071], [4.377, 3.445, 6.681], [8.325, 4.834, 6.461], [2.793, 5.748, 6.828], [3.972, 4.904, 6.049], [1.731, 2.239, 8.751], [9.006, 8.667, 5.441], [4.416, 1.414, 11.649], [3.352, 0.613, 12.605], [6.05, 4.673, 8.689], [7.776, 9.38, 11.477], [5.438, 9.182, 6.517], [8.047, 7.608, 6.238], [8.058, 1.578, 6.884], [1.299, 3.716, 11.062], [3.954, 7.682, 10.599], [2.16, 9.079, 7.65], [0.265, 2.458, 6.69], [9.608, 6.411, 8.472], [4.755, 3.789, 8.241], [7.243, 4.104, 9.748], [3.724, 8.728, 13.668], [0.394, 10.122, 11.198], [3.973, 8.956, 5.842], [8.532, 2.704, 14.117], [6.451, 1.424, 6.762], [6.986, 9.869, 12.781], [4.865, 9.909, 15.842], [10.213, 9.863, 7.32], [8.736, 4.269, 10.363], [9.713, 3.079, 9.821], [1.187, 9.284, 5.243], [5.56, 6.012, 9.416], [2.859, 4.126, 11.419], [9.506, 5.06, 7.574], [9.416, 5.789, 9.98], [4.37, 8.465, 15.194], [5.422, 9.258, 8.161], [1.712, 4.614, 7.3], [3.032, 2.526, 6.567], [6.487, 8.022, 6.111], [5.645, 2.652, 6.049], [3.962, 6.453, 9.631], [9.346, 2.083, 6.024], [3.34, 6.514, 8.141], [2.411, 8.58, 6.114], [6.914, 4.845, 7.308], [5.681, 1.865, 12.505], [8.411, 7.38, 7.847], [0.598, 9.34, 9.81], [9.376, 9.827, 11.669], [0.763, 2.547, 10.098], [0.404, 7.352, 8.244], [8.251, 6.157, 5.524], [1.647, 2.975, 7.322], [6.047, 0.08, 5.958], [2.589, 9.912, 13.336], [5.942, 1.275, 8.294], [8.599, 4.246, 13.675], [10.173, 9.781, 5.699], [5.797, 10.446, 9.261], [8.738, 3.546, 5.54], [4.725, 0.396, 10.39], [0.667, 8.96, 8.264], [2.944, 4.82, 12.832], [1.357, 9.415, 12.323], [3.671, 2.746, 11.125], [2.06, 1.658, 18.876], [1.953, 4.412, 22.355], [8.95, 4.406, 22.361], [0.201, 0.271, 22.063], [0.206, 6.996, 23.456], [7.305, 5.032, 19.055], [3.316, 7.587, 16.038], [7.204, 5.522, 22.076], [6.262, 0.36, 17.188], [7.204, 0.272, 22.07], [5.455, 5.852, 23.887], [0.185, 2.993, 21.872], [3.702, 1.743, 23.456], [5.53, 4.519, 20.22], [1.951, 0.603, 23.873], [4.646, 1.45, 18.089], [5.45, 3.04, 23.84], [10.073, 2.126, 19.027], [1.961, 8.296, 23.819], [3.72, 8.245, 21.867], [0.197, 1.744, 23.455], [8.295, 4.398, 17.343], [3.711, 6.998, 23.455], [1.96, 9.959, 20.296], [8.957, 8.293, 23.833], [4.833, 4.658, 15.366], [1.957, 5.856, 23.879], [1.945, 3.043, 23.822], [5.456, 9.658, 22.351], [0.428, 6.796, 20.001], [8.953, 0.598, 23.881], [3.706, 0.272, 22.061], [5.461, 8.294, 23.831], [4.758, 3.311, 16.843], [3.696, 0.368, 19.599], [5.456, 4.407, 22.363], [5.413, 9.882, 20.232], [1.258, 3.582, 18.625], [10.44, 8.42, 18.989], [6.413, 5.838, 15.723], [5.448, 0.598, 23.878], [2.281, 7.019, 19.399], [0.039, 5.487, 18.598], [7.2, 1.744, 23.463], [7.072, 9.154, 18.069], [8.952, 9.657, 22.354], [8.125, 6.842, 16.385], [8.959, 5.85, 23.885], [3.71, 2.994, 21.874], [0.581, 3.846, 16.739], [3.708, 5.52, 22.071], [0.381, 0.186, 19.296], [3.201, 4.336, 18.101], [3.139, 2.661, 15.956], [7.941, 0.038, 16.01], [8.944, 3.041, 23.838], [7.198, 2.991, 21.878], [1.954, 9.662, 22.347], [8.028, 6.802, 19.503], [0.202, 5.519, 22.07], [3.83, 5.51, 19.62], [7.316, 1.648, 18.534], [6.58, 8.205, 19.719], [8.619, 4.01, 20.214], [0.227, 7.301, 16.371], [0.484, 10.316, 17.337], [8.322, 1.942, 20.108], [1.94, 4.628, 20.288], [0.2, 8.243, 21.87], [7.208, 6.998, 23.462], [9.789, 5.53, 16.548], [7.21, 8.242, 21.872], [1.962, 10.291, 14.756], [2.466, 4.86, 15.038], [8.783, 4.438, 12.01], [9.828, 6.888, 12.243], [7.801, 7.764, 11.515], [7.278, 5.116, 14.071], [6.163, 2.046, 15.998], [3.321, 9.717, 18.101], [9.022, 8.767, 16.971], [5.48, 7.301, 12.304], [6.921, 1.15, 14.002], [5.114, 7.049, 19.342], [9.826, 5.083, 14.421], [2.67, 0.717, 16.53], [9.092, 2.189, 16.587], [9.033, 10.495, 20.233], [1.893, 8.165, 17.537], [5.837, 5.024, 17.615]]}, "structure_after_r2SCAN": {"cell_angstrom": [10.5, 10.5, 29.0], "elements": "O O O O O O Si Si Si O O O Si O Si Si Si Si O O O O O Si O O O Si O O Si O O O Si O O O Si O O Si O O O O O Si Si O Si O O O O O Si O O Si O Si O Si Si Si O O Si O O O O Hf Hf O Hf Hf O O Hf O O O Hf O O O O O O O Hf O Hf O O O O O Hf Hf O O O Hf Hf Hf O Hf O Hf O O O Hf O Hf O O O O O Hf O O O O O Hf O O Hf O Hf O O O Hf O O Hf Hf O O Sr O Sr O O O O Sm Sr Sm O O Sm Sr O Sm O", "tags": "110011000000110100011000011101011011011011000001000010111000010101010111122221121222212121222121212221222112111121121212212111122212111111112212111111111111111111", "positions_angstrom": [[5.566, 7.475, 14.643], [3.39, 5.207, 10.35], [2.245, 6.961, 5.9], [9.739, 0.756, 5.113], [0.81, 1.281, 10.989], [7.024, 9.96, 10.088], [4.377, 3.445, 6.681], [8.325, 4.834, 6.461], [2.793, 5.748, 6.828], [3.972, 4.904, 6.049], [1.731, 2.239, 8.751], [9.006, 8.667, 5.441], [4.204, 1.448, 11.572], [3.241, 0.536, 12.536], [6.05, 4.673, 8.689], [7.904, 9.408, 11.382], [5.438, 9.182, 6.517], [8.047, 7.608, 6.238], [8.058, 1.578, 6.884], [1.14, 3.945, 10.711], [4.017, 7.775, 10.527], [2.16, 9.079, 7.65], [0.265, 2.458, 6.69], [9.608, 6.411, 8.472], [4.755, 3.789, 8.241], [7.196, 4.059, 9.736], [3.584, 8.606, 13.438], [0.297, 10.258, 11.136], [3.973, 8.956, 5.842], [8.447, 2.676, 14.011], [6.451, 1.424, 6.762], [6.929, 9.618, 12.666], [4.678, 9.844, 15.585], [10.213, 9.863, 7.32], [8.718, 4.19, 10.261], [9.62, 2.947, 9.7], [1.187, 9.284, 5.243], [5.6, 6.045, 9.385], [2.612, 4.268, 11.372], [9.506, 5.06, 7.574], [9.406, 5.703, 9.931], [4.237, 8.381, 14.951], [5.422, 9.258, 8.161], [1.712, 4.614, 7.3], [3.032, 2.526, 6.567], [6.487, 8.022, 6.111], [5.645, 2.652, 6.049], [4.013, 6.509, 9.612], [9.346, 2.083, 6.024], [3.34, 6.514, 8.141], [2.411, 8.58, 6.114], [6.914, 4.845, 7.308], [5.547, 1.871, 12.304], [8.411, 7.38, 7.847], [0.446, 9.451, 9.759], [9.245, 10.352, 11.573], [0.702, 2.563, 10.006], [0.404, 7.352, 8.244], [8.251, 6.157, 5.524], [1.647, 2.975, 7.322], [6.047, 0.08, 5.958], [2.457, 9.79, 13.168], [5.942, 1.275, 8.294], [8.517, 4.2, 13.516], [10.173, 9.781, 5.699], [5.706, 10.465, 9.256], [8.738, 3.546, 5.54], [4.533, 0.499, 10.262], [0.667, 8.96, 8.264], [2.188, 5.095, 12.678], [1.206, 9.359, 12.169], [3.352, 2.821, 11.349], [1.828, 1.589, 18.672], [1.706, 4.328, 22.11], [8.703, 4.322, 22.116], [-0.046, 0.186, 21.818], [-0.04, 6.911, 23.212], [7.088, 4.959, 18.805], [3.246, 7.461, 15.832], [6.957, 5.437, 21.831], [5.988, 0.306, 16.963], [6.957, 0.188, 21.825], [5.209, 5.768, 23.642], [-0.061, 2.908, 21.627], [3.456, 1.658, 23.211], [5.285, 4.449, 19.968], [1.704, 0.518, 23.628], [4.423, 1.487, 17.88], [5.203, 2.956, 23.596], [9.842, 2.068, 18.843], [1.714, 8.211, 23.574], [3.473, 8.161, 21.623], [-0.049, 1.66, 23.21], [8.145, 4.273, 17.194], [3.464, 6.914, 23.211], [1.752, 9.873, 20.035], [8.71, 8.209, 23.588], [4.638, 4.63, 15.064], [1.71, 5.772, 23.634], [1.698, 2.958, 23.577], [5.21, 9.573, 22.107], [0.106, 6.751, 19.786], [8.706, 0.513, 23.636], [3.459, 0.188, 21.816], [5.214, 8.21, 23.586], [4.564, 3.287, 16.577], [3.478, 0.368, 19.386], [5.209, 4.322, 22.119], [5.179, 9.819, 20.009], [1.012, 3.502, 18.422], [10.192, 8.372, 18.776], [6.222, 5.767, 15.43], [5.201, 0.513, 23.634], [1.988, 6.914, 19.301], [-0.156, 5.392, 18.398], [6.954, 1.66, 23.218], [6.754, 9.064, 17.815], [8.705, 9.572, 22.109], [7.946, 6.682, 16.182], [8.712, 5.766, 23.64], [3.464, 2.909, 21.63], [0.384, 3.712, 16.53], [3.461, 5.435, 21.826], [0.145, 0.13, 19.099], [2.963, 4.332, 17.848], [2.947, 2.69, 15.662], [7.707, 0.009, 15.859], [8.697, 2.956, 23.594], [6.952, 2.906, 21.633], [1.708, 9.577, 22.103], [7.781, 6.754, 19.245], [-0.044, 5.434, 21.825], [3.56, 5.414, 19.429], [7.074, 1.584, 18.335], [6.283, 8.125, 19.454], [8.379, 3.955, 20.0], [0.108, 7.152, 16.16], [0.254, 10.291, 17.146], [8.08, 1.874, 19.892], [1.742, 4.46, 20.073], [-0.046, 8.159, 21.626], [6.962, 6.913, 23.218], [9.604, 5.423, 16.359], [6.963, 8.158, 21.628], [1.781, 10.054, 14.589], [2.249, 4.934, 14.969], [8.812, 4.316, 11.892], [10.393, 6.518, 12.088], [8.341, 7.869, 11.357], [7.165, 5.051, 13.829], [5.93, 1.988, 15.769], [3.241, 9.717, 17.877], [8.803, 8.682, 16.752], [5.755, 7.463, 12.076], [6.843, 1.061, 13.781], [4.818, 6.976, 19.069], [9.727, 5.038, 14.261], [2.406, 0.729, 16.299], [8.894, 2.094, 16.429], [8.781, 10.419, 19.994], [1.782, 8.097, 17.374], [5.685, 4.945, 17.313]]}, "notes_on_the_results": {"known_limit": "Where our DFT code holds a lanthanide's 4f shell in the core, it uses pslibrary's PAW files with an added f projector. That projector was set by agreement with VASP, so a repeat in VASP isn't wholly independent. "}, "run_times": ["melt and quench of 2 cells with the learned potential PET-MAD, 64 runs (162 atoms): 2,085 to 5,682 s each on 4 vCPUs (AMD EPYC, Intel Xeon).", "r²SCAN relaxation in our DFT code, 128 runs (162 atoms): 158 to 825 s each on 16 vCPUs (AMD EPYC, Intel Xeon).", "HSE06 single point in our DFT code, 4 runs (162 atoms): 717 to 1,024 s each on 16 vCPUs (Intel Xeon)."]}